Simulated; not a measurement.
{"material": "Pm-3m Sc₃InN(100) on I4₁/amd MoB(001)", "family": "joints between two conductors", "design": {"substrate": "MoB", "film": "Sc3InN", "fit": 1}, "method": "One abrupt interface between two stoichiometric slabs in vacuum, at 0 K, with the film strained to the substrate. Indices are on the axes of each space group's standard setting. Each crystal was relaxed beforehand in r²SCAN+rVV10 in VASP. The learned potential PET-MAD ranked its faces and endings, and with D3 chose the arrangement, and but for magnetic metals and some other magnets set the film's thinning and inner displacements and each slab's far face, which DFT holds as they are. r²SCAN+rVV10 in our DFT code (PAW, 480 eV, dipole correction) relaxed up to 6 Å on each side of the interface, and the same atoms of each slab alone, for up to three pairs of endings. The values are those of the pair with the highest work of separation less the cost of its two cuts, which is the potential's less what the bare slabs gain in DFT.", "check_against_measurements": {"summary": "The works were compared with published values for 30 pairs. The 6 pairs of solid elements, whose values rest on estimated surface energies, were 0.27 J/m² off (root mean square), but the 24 of a metal on a carbide, nitride or boride, mostly measured as liquid drops and then raised by 28% (the median by which the solid metals' calculated surface energies exceed their liquids' measured surface tensions), were 1.3 J/m² too high on average, and their differences hardly beat predicting none (1.15 against 1.26 J/m²). The work functions of 41 faces, nearly all of elements, were 0.31 eV off, and 0.11 eV too low on average. Works between other compounds, and the distance, are unchecked. About a fifth of the library was added after this comparison: most of its magnets, ordered alloys and semimetals, every crystal of over 24 atoms, and those with Pr, Nd or a noble gas.", "properties": {"work of separation": {"bar": "missed, with an error in a change of 1.18 J/m², against a bar of 0.45 and 1.44 for predicting no change", "least_change_taken_as_resolved": "1.45 J/m²"}, "contact potential": {"bar": "missed, with an error in a change of 0.41 eV, against a bar of 0.30 and 0.82 for predicting no change", "least_change_taken_as_resolved": "0.45 eV"}}}, "warnings": ["Nothing tests how far the two crystals would react in time, or whether this interface could be grown. Other faces, endings or oxygen contents can give very different values."], "substrate": {"formula": "MoB", "space_group": "I4_1/amd", "lattice_lengths_A": [3.115, 3.115, 16.951], "face": "(001)", "cells_in_the_ending": 1, "outer_planes_before_relaxing": "B, Mo at 0.7 Å, Mo at 2.5 Å", "on_the_relaxed_bare_face": "each element's outermost atom lies at a depth of 0.0 Å for B and 0.4 Å for Mo", "bare_work_function_eV": 4.66}, "film": {"formula": "Sc3InN", "space_group": "Pm-3m", "lattice_lengths_A": [4.453, 4.453, 4.453], "face": "(100)", "cells_in_the_ending": 1, "outer_planes_before_relaxing": "Sc₂N, ScIn at 2.2 Å", "on_the_relaxed_bare_face": "each element's outermost atom lies at a depth of 0.0 Å for Sc, 0.1 Å for N and 2.3 Å for In", "note": "The lattice lengths are the unstrained crystal's, and the bare levels the strained film's.", "bare_work_function_eV": 3.36}, "fit": "1 cell of Sc₃InN(100) on 2 of MoB(001), with [001] along [1-10], in 19.4 Å² and 39 atoms; the film is strained by −1.1% and −1.1% in the plane and +0.9% along its normal", "values": {"work_of_separation_J_per_m2": 4.09, "shortest_distance_across_A": 2.27, "contact_potential_eV": -1.3}, "standard_errors": {}, "definitions": {"work_of_separation_J_per_m2": "The energy to part the interface into two relaxed slabs, with the film still strained.", "shortest_distance_across_A": "The shortest distance between an atom of the substrate and one of the film.", "contact_potential_eV": "The film's work function less the substrate's, on the bare faces that join."}, "search": ["the learned potential PET-MAD, with D3's dispersion, relaxed 32 placings of 2 pairs of endings, and has a work of separation of 4.29 J/m² for this one", "MoB ends, before relaxing and in one cell of its face, in B, Mo at 0.7 Å, Mo at 2.5 Å", "Sc₃InN ends, before relaxing and in one cell of its face, in Sc₂N, ScIn at 2.2 Å"], "other_endings": ["in the same DFT with Sc₃InN ending in ScIn, Sc₂N at 2.2 Å, which ranks 1.24 J/m² behind: contact potential −1.04 eV and work of separation 2.85 J/m², with a bare work function of 3.62 eV for Sc₃InN and Sc–B nearest across (its joined cell's furthest atom, of B, moved 0.23 Å)"], "bonding": "shortest distance across 2.27 Å (N–Mo, the film's atom first); contacts within 1.17 times their covalent radii and 0.7 Å of both atoms' shortest: N–Mo 5.2 per nm² at 2.27 Å, Sc–B 10.3 per nm² at 2.27 Å", "structure": {"cell_A": [[3.115, 3.115, 0.0], [-3.115, 3.115, 0.0], [0.0, 0.0, 38.4]], "symbols": "B Mo Mo B B Mo Mo B B Mo Mo B B Mo Mo B B Mo Mo B B Mo Mo B Sc In Sc Sc N Sc In Sc Sc N Sc In Sc Sc N", "substrate_atoms": 24, "positions_from_the_learned_potential_A": [[-1.56, 3.12, 7.01], [-0.0, 4.67, 7.34], [-1.56, 3.11, 9.24], [-0.0, 4.67, 9.87], [1.56, 1.56, 10.94], [-0.0, 0.0, 11.64], [-1.55, 4.67, 13.42], [-0.0, 6.23, 14.13], [-0.0, 1.56, 15.14], [1.56, 3.11, 15.85], [0.0, 1.56, 18.04], [1.56, 3.11, 17.99], [1.56, 3.12, 7.01], [-0.0, 1.56, 7.34], [1.56, 3.11, 9.24], [-0.0, 1.56, 9.87], [1.56, 4.67, 10.94], [-0.0, 3.12, 11.64], [1.55, 4.67, 13.42], [-0.0, 3.12, 14.13], [-0.0, 4.67, 15.19], [-1.56, 3.11, 15.85], [0.0, 4.67, 17.84], [-1.56, 3.11, 17.99], [0.0, 1.56, 31.39], [0.0, 4.67, 31.31], [-1.55, 3.12, 29.21], [1.56, 3.11, 29.21], [0.0, 1.56, 29.19], [0.0, 1.56, 26.97], [0.0, 4.67, 26.93], [-1.55, 3.12, 24.73], [1.56, 3.12, 24.73], [0.0, 1.56, 24.73], [0.0, 1.56, 22.49], [0.0, 4.67, 22.52], [-1.55, 3.12, 20.24], [1.56, 3.12, 20.24], [0.0, 1.56, 20.33]], "relaxed_positions_A": [[-1.56, 3.12, 7.01], [-0.0, 4.67, 7.34], [-1.56, 3.11, 9.24], [-0.0, 4.67, 9.87], [1.56, 1.56, 10.94], [-0.0, 0.0, 11.64], [-1.56, 4.67, 13.41], [-0.0, 6.23, 14.14], [-0.0, 1.56, 15.14], [1.56, 3.12, 15.85], [-0.0, 1.56, 18.05], [1.56, 3.12, 17.97], [1.56, 3.12, 7.01], [-0.0, 1.56, 7.34], [1.56, 3.11, 9.24], [-0.0, 1.56, 9.87], [1.56, 4.67, 10.94], [-0.0, 3.12, 11.64], [1.56, 4.67, 13.41], [-0.0, 3.12, 14.14], [-0.0, 4.67, 15.19], [-1.56, 3.12, 15.85], [-0.0, 4.67, 17.83], [-1.56, 3.12, 17.97], [-0.0, 1.56, 31.42], [-0.0, 4.67, 31.34], [-1.55, 3.11, 29.23], [1.56, 3.11, 29.23], [-0.0, 1.55, 29.21], [0.0, 1.56, 26.99], [0.0, 4.67, 26.95], [-1.56, 3.12, 24.75], [1.56, 3.12, 24.75], [-0.0, 1.56, 24.75], [0.0, 1.56, 22.51], [0.0, 4.67, 22.55], [-1.56, 3.12, 20.25], [1.56, 3.12, 20.25], [-0.0, 1.56, 20.32]], "largest_force_eV_per_A": 0.037}, "run_times": ["structure search with the learned potential PET-MAD and D3 (39 atoms): 93 s on 16 vCPUs (AMD EPYC).", "r²SCAN+rVV10 relaxation of a slab in our DFT code, 5 runs (15 to 39 atoms): 18 to 52 s each on 16 vCPUs (AMD EPYC, Intel Xeon).", "r²SCAN+rVV10 single point of a slab in our DFT code, 5 runs (15 to 39 atoms): 16 to 56 s each on 16 vCPUs (AMD EPYC)."]}